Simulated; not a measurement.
{"material": "F-43m BN(110) on Fm-3m Pd(100)", "what": "A dielectric film's permittivity, and the inverse capacitance of its ideal interface, calculated in r²SCAN+rVV10", "check_against_measurements": "The interface capacitance from this method failed its check against measurements, so it is only an ideal, abrupt interface's and shouldn't be taken for a real device's. On six measured capacitors it did worse than guessing, being about 60 m²/F too low for two of amorphous Al₂O₃, for which sapphire stood in, and from 7 too low to 9 too high for the others. The permittivities were far better than guessing, but also missed the bars that were set beforehand: the static one through a few crystals with soft modes, and the electronic one narrowly.", "cell": {"method": "Both lattices are from r²SCAN+rVV10 in VASP, and the electrode is strained to fit the film. This is the pair's smallest fit, whose faces needn't be those that would grow. The learned potential PET-MAD, with D3's dispersion, relaxed 32 placings and chose the endings and how the two lie. r²SCAN+rVV10 in our DFT code then relaxed the stack to 0.01 eV/Å, within any symmetry that it nearly had, and with the electrode's last 3 Å held where that potential left it. The DFT runs have no spin. It wasn't searched for unstable modes, and nothing tests whether the two would react.", "film": {"bulk_lattice_lengths_A": [3.611, 3.611, 3.611], "atoms": 170, "thickness_between_outer_atoms_A": 20.4, "plane_at_the_interface_before_relaxing": "5 B and 5 N"}, "electrode": {"bulk_lattice_lengths_A": [3.897, 3.897, 3.897], "atoms": 30, "thickness_between_outer_atoms_A": 7.9, "plane_at_the_interface_before_relaxing": "6 Pd", "strain_in_the_plane": "+3.6% and −2.3%"}, "shortest_distance_across": "2.10 Å, from the electrode's Pd to the film's N"}, "definitions": "The permittivity is along the film's normal. For a film of thickness t, 1/C per area is t/(ε ε₀) plus this one interface's inverse capacitance, and a capacitor's other interface adds its own. t counts from where the film would begin if all its atoms had the density of its middle, and each Å by which that plane is moved into the film adds 11.29/ε m²/F. A negative value only means that the film acts thinner than t. The added oxide thickness is the same quantity in Å of SiO₂. The electrode's imperfect screening is included. A small part of that, the Fermi level's rise within its bands, was worked out from its levels outside the program. Here t counts from 1.08 Å above the electrode's highest atom. Our DFT code's own output counts t from the input's dielectric_boundary, midway between the two sides, and lacks that small part, so it prints another value.", "with_relaxed_ions": {"method": "r²SCAN+rVV10, on 5×4 k-points with 0.15 eV of Gaussian smearing. A charged sheet over the film draws in 3×10¹² electrons per cm², and the values come from a straight line through the potential's change in the film. The ions relax in its field, at 0 K, with the film free along its normal and in shear but clamped in its plane. Constant forces cancel those that the first relaxation left.", "program": "Our DFT code (PAW, 500 eV)", "known_error": "The permittivity was a median of 4% from measurements at room temperature, on 39 crystals, but four of the five measured above 30 came out 18 to 110% too high. The inverse capacitance failed its check, and in trials on about 40 stacks a thicker film, a tighter relaxation or an electrode's finer k-mesh moved it by up to 0.8 m²/F, but for one that then fell into another structure.", "errors_from_the_lines_bend_and_any_leak_alone": {"permittivity": 0.03, "inverse_capacitance_m2_per_F": 0.08}, "static_permittivity": 7.14, "inverse_interface_capacitance_m2_per_F": -1.6, "added_oxide_thickness_A": -0.5}, "with_frozen_ions": {"method": "r²SCAN+rVV10, on 5×4 k-points with 0.15 eV of Gaussian smearing. A charged sheet over the film draws in 3×10¹² electrons per cm², and the values come from a straight line through the potential's change in the film. The ions are frozen.", "program": "Our DFT code (PAW, 500 eV)", "known_error": "The permittivity was 5% too high on average, against 36 measured crystals. This inverse capacitance wasn't compared with measurements. A k-mesh twice as fine moved it by up to 0.3 m²/F on ten electrodes. VASP repeated it within 0.5 on five of the six stacks that had a value in both codes.", "errors_from_the_lines_bend_and_any_leak_alone": {"permittivity": 0.02, "inverse_capacitance_m2_per_F": 0.1}, "electronic_permittivity": 4.48, "inverse_interface_capacitance_m2_per_F": -1.6, "added_oxide_thickness_A": -0.5}, "bulk_crystal": {"method": "The dielectric response of the film's bulk crystal in r²SCAN+rVV10, along the film's normal, at 0 K and in a fixed cell", "program": "our DFT code", "known_error": "Against measurements, the electronic value was 5% too high on average (41 crystals). The static one was a median of 5% off (43), but up to 60% too high where a mode is soft, and over three times too high in rutile.", "pressure_at_this_lattice_GPa": -1.2, "static_permittivity": 6.94, "electronic_permittivity": 4.47}, "structure": {"about": "As relaxed above. The first 170 atoms are the film's.", "cell_in_the_plane_A": [[-5.106, 3.611], [-2.553, -7.221]], "symbols": "B N B N B N B N B N B N B N B N B N B N B N B N B N B N B N B N B N B N B N B N B N B N B N B N B N B N B N B N B N B N B N B N B N B N B N B N B N B N B N B N B N B N B N B N B N B N B N B N B N B N B N B N B N B N B N B N B N B N B N B N B N B N B N B N B N B N B N B N B N B N B N B N B N B N B N B N B N B N B N B N B N B N B N B N B N Pd Pd Pd Pd Pd Pd Pd Pd Pd Pd Pd Pd Pd Pd Pd Pd Pd Pd Pd Pd Pd Pd Pd Pd Pd Pd Pd Pd Pd Pd", "positions_A": "-5.08 -3.80 35.82; -3.81 -0.86 36.03; -3.81 -1.82 34.81; -5.08 -2.70 34.79; -5.08 -0.01 33.47; -3.81 -0.91 33.48; -3.81 -1.81 32.21; -5.08 -2.71 32.21; -5.08 -0.01 30.93; -3.81 -0.91 30.93; -3.81 -1.81 29.66; -5.08 -2.71 29.66; -5.08 -0.01 28.38; -3.81 -0.91 28.38; -3.81 -1.81 27.11; -5.08 -2.71 27.11; -5.08 -3.62 25.83; -3.81 -0.91 25.83; -3.81 -1.81 24.56; -5.08 -2.71 24.56; -5.08 -0.01 23.28; -3.81 -0.91 23.28; -3.80 -1.81 22.00; -5.08 -2.71 22.01; -5.08 -3.62 20.73; -3.80 -0.91 20.73; -3.80 -1.81 19.45; -5.08 -2.71 19.46; -5.08 -3.63 18.20; -3.80 -0.91 18.17; -3.80 -1.81 16.87; -5.08 -2.69 16.90; -5.07 -3.75 15.85; -3.82 -0.85 15.66; -5.08 -0.19 35.82; -6.36 -4.47 36.03; -3.81 1.79 34.81; -5.08 0.91 34.79; -5.08 3.60 33.47; -3.81 2.70 33.48; -3.81 1.80 32.21; -5.08 0.90 32.21; -5.08 3.60 30.93; -6.36 -4.52 30.93; -3.81 1.80 29.66; -5.08 0.90 29.66; -5.08 3.60 28.38; -3.81 2.70 28.38; -3.81 1.80 27.11; -5.08 0.90 27.11; -5.08 -0.01 25.83; -3.81 2.70 25.83; -3.81 1.80 24.56; -5.08 0.90 24.56; -5.08 3.60 23.28; -3.80 2.70 23.28; -3.80 1.80 22.01; -5.08 0.90 22.01; -5.08 -0.01 20.73; -3.80 2.70 20.73; -3.80 1.80 19.45; -5.08 0.90 19.45; -5.08 -0.01 18.18; -3.80 2.69 18.18; -3.81 1.77 16.88; -5.09 0.91 16.89; -5.12 -0.08 15.68; -6.33 -4.47 15.69; -2.53 -3.80 35.82; -1.25 -0.86 36.03; -1.25 -1.82 34.81; -2.53 -2.70 34.79; -2.53 -0.01 33.47; -1.25 -0.91 33.48; -1.25 -1.81 32.21; -2.53 -2.71 32.21; -2.53 -0.01 30.93; -1.25 -0.91 30.93; -1.25 -1.81 29.66; -2.53 -2.71 29.66; -2.53 -0.01 28.38; -1.25 -0.91 28.38; -1.25 -1.81 27.11; -2.53 -2.71 27.11; -2.53 -3.62 25.83; -1.25 -0.91 25.83; -1.25 -1.81 24.56; -2.53 -2.71 24.56; -2.53 -0.01 23.28; -1.25 -0.91 23.28; -1.25 -1.81 22.00; -2.53 -2.71 22.01; -2.53 -3.62 20.73; -1.25 -0.91 20.73; -1.25 -1.81 19.45; -2.53 -2.71 19.45; -2.53 -3.62 18.19; -1.25 -0.91 18.18; -1.24 -1.82 16.87; -2.52 -2.69 16.88; -2.53 -3.73 15.76; -1.22 -0.87 15.63; -2.53 -0.19 35.82; -3.81 -4.47 36.03; -3.81 -5.43 34.81; -2.53 0.91 34.79; -5.08 -3.62 33.47; -3.81 -4.52 33.48; -3.81 -5.42 32.21; -2.53 0.90 32.21; -5.08 -3.62 30.93; -3.81 -4.52 30.93; -3.81 -5.42 29.66; -2.53 0.90 29.66; -5.08 -3.62 28.38; -3.81 -4.52 28.38; -3.81 -5.42 27.11; -2.53 0.90 27.11; -2.53 -0.01 25.83; -3.81 -4.52 25.83; -3.81 -5.42 24.56; -2.53 0.90 24.56; -5.08 -3.62 23.28; -3.80 -4.52 23.28; -3.80 -5.42 22.01; -2.53 0.90 22.00; -2.53 -0.01 20.73; -3.80 -4.52 20.73; -3.80 -5.42 19.46; -2.53 0.90 19.45; -2.53 -0.01 18.18; -3.80 -4.52 18.18; -3.80 -5.45 16.88; -2.52 0.90 16.88; -2.52 -0.12 15.71; -3.81 -4.46 15.70; -5.08 3.42 35.82; -6.36 -0.86 36.03; -6.36 -1.82 34.81; -2.53 -6.31 34.79; -2.53 -3.62 33.47; -6.36 -0.91 33.48; -6.36 -1.81 32.21; -2.53 -6.32 32.21; -2.53 -3.62 30.93; -6.36 -0.91 30.93; -6.36 -1.81 29.66; -2.53 -6.33 29.66; -2.53 -3.62 28.38; -6.36 -0.91 28.38; -6.36 -1.81 27.11; -2.53 -6.33 27.11; -5.08 3.60 25.83; -6.36 -0.91 25.83; -6.36 -1.81 24.56; -2.53 -6.33 24.56; -2.53 -3.62 23.28; -6.36 -0.91 23.28; -6.36 -1.81 22.01; -2.53 -6.33 22.01; -5.08 3.60 20.73; -6.36 -0.91 20.73; -6.36 -1.81 19.46; -2.53 -6.33 19.46; -5.08 3.60 18.18; -6.36 -0.91 18.19; -6.37 -1.82 16.90; -2.53 -6.32 16.91; -5.05 3.56 15.69; -6.38 -0.92 15.68; -3.20 -3.58 6.00; -5.12 -2.98 7.91; -3.20 -3.59 9.83; -5.14 -2.98 11.74; -3.20 -3.58 13.71; -1.93 0.03 6.00; -3.84 0.63 7.91; -1.93 0.02 9.84; -3.86 0.62 11.73; -1.93 0.08 13.66; -5.76 -4.79 6.00; -5.12 3.04 7.91; -5.77 -4.78 9.82; -5.12 3.06 11.78; -5.86 -4.85 13.68; -7.03 -2.38 6.00; -3.84 -5.39 7.91; -7.04 -2.37 9.83; -3.86 -5.38 11.74; -7.05 -2.40 13.92; -4.48 -1.18 6.00; -6.40 -0.58 7.91; -4.48 -1.18 9.82; -6.37 -0.59 11.80; -4.42 -1.24 13.67; -5.76 1.23 6.00; -2.57 -1.78 7.91; -5.75 1.23 9.83; -2.54 -1.83 11.75; -5.75 1.16 13.88"}, "run_times": ["structure search with the learned potential PET-MAD and D3 (200 atoms): 890 s on 16 vCPUs (AMD EPYC).", "r²SCAN+rVV10 relaxation of the stack in our DFT code (200 atoms): 454 s on 32 vCPUs (AMD EPYC).", "r²SCAN+rVV10 gating of the stack with frozen ions in our DFT code (200 atoms): 1,116 s on 16 vCPUs (AMD EPYC).", "r²SCAN+rVV10 gating of the stack with relaxed ions in our DFT code (200 atoms): 2,150 s on 32 vCPUs (AMD EPYC).", "r²SCAN+rVV10 dielectric response of the bulk crystal in our DFT code (2 atoms): 13 s on 16 vCPUs (AMD EPYC)."]}